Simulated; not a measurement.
{"formula": "NbV3O8", "space_group": "Cm", "property": "dielectric response", "method": {"name": "r²SCAN+U (U = 1 eV on V) finite displacements for the vibrations and the Born charges, by forces and Berry phases, and HSE06 perturbation theory for the electronic permittivity, at 0 K, in its magnetic order and averaged over that order's domains", "program": "dft", "known_error": "In our tests of this method on magnetic insulators in which HSE06 gave a value, most of them with a U, the electronic permittivity was typically 5% from the measured one (12 crystals, whose mean errors reached 10%), and the static one typically 7% (15, many measured at room temperature, whose mean errors reached 21%)."}, "notes": ["Perturbation theory here doesn't take r²SCAN with spin, so the electronic permittivity is HSE06's, on the same structure.", "The indices and the reflectance, at normal incidence, hold well below the gap and above the vibrations, and the polarisability is by Clausius and Mossotti's relation. A single permittivity is a mean over directions, and the single index and the reflectance follow from the mean electronic permittivity. The principal indices are listed lowest first, and the birefringence is their spread.", "Tensors have x along a and y in the plane of a and b, and a Born tensor is that of the atom at its site's listed position, with a row for each direction of the field. An element's sites are numbered in the structure's order.", "The listed frequencies are harmonic, at Γ and transverse, with each degenerate set given once. Stability away from Γ wasn't calculated.", "The static permittivity is for a cell that keeps its shape, so it leaves out any part from a piezoelectric strain.", "The remaining notes are on the crystal's structure and ground state.", "In our tests on oxides, the gap in r²SCAN with a U missed measured ones by 0.5 eV on average, and was about as often too wide as too narrow.", "r²SCAN+U can choose the wrong magnetic order, or give one to a crystal that really has none."], "caution": "Some of these results are doubtful; see the notes after them.", "structure": {"cell": {"a": 12.191, "b": 3.794, "c": 6.59, "beta": 106.45}, "sites": [["Nb", "2a", 0, 0, 0], ["V", "2a", 0.0998, 0, 0.5808], ["V", "2a", 0.2956, 0, 0.9725], ["V", "2a", 0.3963, 0, 0.5445], ["O", "2a", 0.0635, 0, 0.2816], ["O", "2a", 0.1352, 0, 0.9068], ["O", "2a", 0.2497, 0, 0.6453], ["O", "2a", 0.3332, 0, 0.2889], ["O", "2a", 0.4617, 0, 0.9357], ["O", "2a", 0.5569, 0, 0.5713], ["O", "2a", 0.8342, 0, 0.9837], ["O", "2a", 0.9371, 0, 0.6283]], "relaxed_in": "r²SCAN+U (U = 1 eV on V)", "starting_structure": "a calculated one from the Materials Project"}, "values": {"static_permittivity": 15.5, "electronic_permittivity": 5.03, "ionic_permittivity": 10.5, "refractive_index": 2.24, "principal_refractive_indices": [2.188, 2.196, 2.341], "birefringence": 0.154, "reflectance_below_the_gap": 0.147, "electronic_polarisability_Å3_per_formula_unit": 20.0, "static_permittivity_tensor": [[14.2, 0, 0.1], [0, 19.5, 0], [0.1, 0, 12.8]], "electronic_permittivity_tensor": [[5.21, 0, 0.32], [0, 4.79, 0], [0.32, 0, 5.1]], "born_charges_e": [{"site": "Nb", "mean": 6.58, "tensor": [[6.71, 0, -0.55], [0, 6.72, 0], [-0.56, 0, 6.32]]}, {"site": "V1", "mean": 5.03, "tensor": [[4.65, 0, 0.58], [0, 5.5, 0], [0.72, 0, 4.94]]}, {"site": "V2", "mean": 3.78, "tensor": [[4.57, 0, 0.56], [0, 4.25, 0], [0.48, 0, 2.54]]}, {"site": "V3", "mean": 3.64, "tensor": [[3.94, 0, 0.52], [0, 3.81, 0], [0.63, 0, 3.17]]}, {"site": "O1", "mean": -2.31, "tensor": [[-0.79, 0, -0.37], [0, -0.85, 0], [-0.22, 0, -5.28]]}, {"site": "O2", "mean": -2.92, "tensor": [[-5.38, 0, 0.58], [0, -1.02, 0], [0.53, 0, -2.36]]}, {"site": "O3", "mean": -2.1, "tensor": [[-3.35, 0, -0.62], [0, -0.83, 0], [-0.71, 0, -2.1]]}, {"site": "O4", "mean": -1.16, "tensor": [[-0.87, 0, -0.25], [0, -0.72, 0], [-0.3, 0, -1.88]]}, {"site": "O5", "mean": -2.87, "tensor": [[-1.97, 0, 0.05], [0, -5.11, 0], [0.09, 0, -1.52]]}, {"site": "O6", "mean": -2.61, "tensor": [[-2.52, 0, -0.23], [0, -4.46, 0], [-0.64, 0, -0.86]]}, {"site": "O7", "mean": -2.61, "tensor": [[-3.0, 0, -0.24], [0, -3.9, 0], [-0.05, 0, -0.94]]}, {"site": "O8", "mean": -2.46, "tensor": [[-1.98, 0, -0.04], [0, -3.37, 0], [0.03, 0, -2.02]]}], "infrared_active_frequencies_cm-1": [123, 131, 154, 173, 185, 195, 226, 237, 253, 265, 289, 293, 313, 315, 328, 345, 365, 381, 392, 405, 427, 433, 441, 483, 495, 543, 548, 582, 679, 684, 734, 872, 899], "permittivity_that_each_adds": [0.38, 0.04, 0.04, 0.48, 0.0, 0.12, 0.28, 0.13, 0.06, 0.02, 0.05, 0.78, 0.22, 0.89, 0.27, 0.04, 0.28, 0.36, 0.08, 1.1, 0.67, 0.19, 1.79, 0.03, 0.83, 0.49, 0.17, 0.0, 0.14, 0.08, 0.23, 0.19, 0.04], "other_optical_frequencies_cm-1": [], "highest_polar_longitudinal_frequency_cm-1": 957}, "ground_state": {"method": "r²SCAN+U", "program": "dft", "energy_above_hull_meV_per_atom": 30, "magnetic_order": "antiferromagnetic"}, "notes_on_the_results": {"notes": ["Of the 10.5 that the ions add to the mean permittivity, 1.79 comes from the vibration at 441 cm⁻¹ (kinetic energy 81% O and 18% V), 1.10 from that at 405 cm⁻¹ (81% O and 13% V) and 0.89 from that at 315 cm⁻¹ (64% O and 33% V). The lowest vibration that adds 0.1 or more is at 123 cm⁻¹ (42% V, 40% Nb and 18% O), and adds 0.38. The polar vibrations' mean frequency, weighted by what each adds and taken over inverse squares, is 304 cm⁻¹.", "The lowest optical vibration's kinetic energy is 42% V, 40% Nb and 18% O, and the highest one's 77% O and 23% V.", "Where the gap without exact exchange is narrow or closed, as it is here, HSE06's electronic permittivity can be far off.", "For comparison, the crystal was relaxed again and calculated wholly in PBEsol, with a U of 2.4 eV on V. Its volume there is 0.7% smaller. That gives a mean electronic permittivity of 6.90 and a static one of 18.2, with the lowest vibration at 112 cm⁻¹. That relaxation, and any run in PBEsol with phonons or Berry phases, count in this record's times, but not in its values."]}, "run_times": {"this_property": ["r²SCAN+U finite-difference Γ-point phonons with their ground state (24 atoms, 80 k-points, spin-polarised): 1.8 h on 16 vCPUs (AMD EPYC).", "r²SCAN+U single point with Berry-phase polarisation, 73 runs (24 atoms, 180 k-points, spin-polarised): 3.3 to 8.4 min each on 16 vCPUs, summing to 5.8 h.", "HSE06 single point (24 atoms, 36 k-points, spin-polarised): 10 min on 16 vCPUs (AMD EPYC).", "HSE06 DFPT permittivity and Born charges with their ground state (24 atoms, 36 k-points, spin-polarised): 79 min on 32 vCPUs (AMD EPYC).", "PBEsol+U single point, 4 runs (24 atoms, spin-polarised): from 9 s (18 k-points, light settings) to 34 s (36 k-points) on 4 vCPUs (AMD EPYC), summing to 71 s.", "PBEsol+U single point (24 atoms, 140 k-points, spin-polarised): 23 s on 16 vCPUs (AMD EPYC).", "PBEsol+U search for the lowest filling of the orbitals, 2 runs (24 atoms, 12 k-points, spin-polarised, light settings): 10 to 50 s each on 4 vCPUs (AMD EPYC).", "PBEsol+U relaxation (24 atoms, 36 k-points, spin-polarised, 7 steps): 24 s on 16 vCPUs (AMD EPYC).", "PBEsol+U single point with band energies, 2 runs (24 atoms, 140 k-points, spin-polarised): 36 s (bands at 37 k-points) and 1.7 min (bands at 101 k-points) on 16 vCPUs.", "PBEsol+U DFPT Γ-point phonons, permittivity and Born charges with their ground state (24 atoms, 80 k-points, 96-point k-mesh for the field's response in a reduced basis, spin-polarised): 3.0 h on 16 vCPUs (AMD EPYC).", "Together these used 217 vCPU-hours."]}}